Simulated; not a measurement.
{"formula": "ZrO2", "space_group": "Fm-3m", "property": "relaxed structure and ground state", "method": {"name": "r²SCAN+D4", "program": "dft", "in_general": "The crystal is relaxed with density functional theory in a plane-wave PAW code, using r²SCAN+D4, with spin. That is r²SCAN, a meta-GGA functional, with the D4 correction for dispersion forces. DFT starts from a learned potential's guess (PET-MAD or PET-OMat) where that lies near the starting structure, and from the starting structure too where the guess goes far. A few collinear magnetic orders are tried wherever a moment survives, and the relaxation keeps the starting symmetry unless such an order lowers it. All this is at 0 K, for perfectly ordered crystals, without zero-point energy, spin–orbit coupling or a Hubbard U. D4 adds an attraction between pairs of atoms, whose strength goes by their elements, their numbers of neighbours and their estimated charges, and a term for triples. For many elements the pairs' strength can change abruptly with the number of neighbours, which put steps of up to 40 meV per atom in the energies of their measured crystals as we scaled the cells. Such steps turned up with Be, Na, Mg, K, Ca, Cr, Mn, Fe, Co, Ni, Rb, Sr, Tc, Ru, Pd, In, Sn, Cs, Ba, Eu, Re, Os, Tl and Pb, though seldom with some of them. Smaller ones, of up to about 7 meV per atom, also turned up with some of the other elements, most often Mo and W.", "caveats": ["Pure ZrO₂ is cubic only when very hot. Cubic crystals measured at room temperature usually hold Y or Ca, with O vacancies. This is the pure oxide."]}, "values": {"volume_Å3_per_atom": 10.92, "density_g_per_cm3": 6.24, "formation_energy_eV_per_atom": -3.745, "band_gap_eV": 3.9, "least_direct_gap_eV": 4.31, "magnetic_order": "none"}, "structure": {"cell": {"a": 5.08}, "sites": [["Zr", "4a", 0, 0, 0], ["O", "8c", 0.25, 0.25, 0.25]], "relaxed_in": "r²SCAN+D4", "starting_structure": "a measured one from the Crystallography Open Database", "before_relaxation": {"space_group": "Fm-3m", "cell": {"a": 5.09}, "sites": [["Zr", "4a", 0, 0, 0], ["O", "8c", 0.25, 0.25, 0.25]]}}, "measured": ["Measured at an unlisted temperature: a = 5.090 Å (Katz, Journal of the American Ceramic Society 54, 531, 1971; COD 1521753). The relaxed volume is 0.6% smaller."], "notes_on_the_results": {"notes": ["Relaxed ZrO₂: space group Fm-3m, 3 atoms in the primitive cell, 10.92 Å³ per atom, 6.24 g/cm³", "Neighbours: Zr has 8 O at 2.20 Å [ZrO₈ cube]. O has 4 Zr at 2.20 Å. The shortest Zr–Zr distance is 3.59 Å.", "Formation energy: −3.745 eV per atom, from ω-Zr (space group P6/mmm; r²SCAN+D4 puts this form 13 meV per atom lower than hcp Zr) and O₂ molecules.", "Magnetism: no moments survive from a start with parallel spins.", "Band gap (r²SCAN+D4): 3.90 eV, indirect, from X to Γ. The least direct gap is 4.31 eV, at X."]}, "run_times": {"this_calculation": ["r²SCAN+D4 single point, 2 runs (3 atoms): 2 s (11×11×11 k-mesh) and 3 s (7×7×7 k-mesh, spin-polarised) on 4 vCPUs (Intel Xeon).", "r²SCAN+D4 relaxation (3 atoms, 7×7×7 k-mesh, 4 steps): 3 s on 4 vCPUs (Intel Xeon).", "r²SCAN+D4 single point with band energies, 2 runs (3 atoms, 7×7×7 k-mesh): 1 s (bands at 73 k-points) and 1 s (bands at 5 k-points) on 4 vCPUs (Intel Xeon).", "Together these used 40 vCPU-seconds."]}}